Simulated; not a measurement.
{"formula": "CaIrPdSn2", "space_group": "P4/nmm", "property": "Mössbauer parameters", "of": {"nucleus": "193Ir"}, "method": {"name": "r²SCAN", "program": "dft", "known_error": "These runs use's own PAW data, which differ from the ground state's."}, "notes": ["Spin–orbit coupling is left out, which can move the gradients at and beside Ir and Sn. In our tests it moved some heavy elements' by next to nothing, and Bi's in Bi₂Se₃ by over half."], "values": {"sites": {"Ir": {"isomer_shift_mm_per_s": 0.39, "quadrupole_splitting_mm_per_s": -0.29, "Vzz_1e21_V_per_m2": -1.89, "asymmetry": 0, "Vzz_axis": "along c (towards a neighbouring Sn)"}}}, "structure": {"origin_choice": 2, "cell": {"a": 4.602, "c": 10.412}, "sites": [["Ca", "2c", 0.25, 0.25, 0.2476], ["Ir", "2c", 0.25, 0.25, 0.6286], ["Pd", "2a", 0.75, 0.25, 0], ["Sn", "2b", 0.75, 0.25, 0.5], ["Sn", "2c", 0.25, 0.25, 0.8746]], "relaxed_in": "r²SCAN", "starting_structure": "a calculated one from the Open Quantum Materials Database"}, "ground_state": {"method": "r²SCAN", "program": "dft", "energy_above_hull_meV_per_atom": 23, "magnetic_order": "none"}, "notes_on_the_results": {"notes": ["The parameters are for atoms at rest. Velocities are for the γ ray of 73 keV. The splitting has the sign of eQVzz, for the ground level's tabulated quadrupole moment Q of +751 mb (Stone, IAEA, INDC(NDS)-0833, 2021).", "At Ir, a coarser mesh of k-points changes the quadrupole splitting by 0.04 mm/s.", "By Löwdin's projections in the DFT code, Ir's d orbitals hold 8.29 electrons, and dxy + dx²−y² − (dxz + dyz)/2 − dz² is 0.00, with z along the axis of Vzz. These counts move charge from anions to cations, so they compare only between sites with like neighbours, and to about 0.03 electron. A positive imbalance makes Vzz more positive, but uneven p orbitals, which aren't counted, often outweigh it.", "The isomer shift is against Ir metal, from the density at the nucleus by a straight line that is fitted to the measured shifts of 7 sites. So few sites make the known error itself unsure, and five of them are complex ions, which we calculated in salts of our own choice."]}, "run_times": {"this_property": ["r²SCAN single point with electric field gradients (10 atoms, 1,800 k-points): 2.4 min on 4 vCPUs (Intel Xeon).", "r²SCAN single point with electric field gradients on a coarser k-mesh as a check (10 atoms, 800 k-points): 85 s on 4 vCPUs (Intel Xeon).", "r²SCAN single point (10 atoms, 384 k-points): 27 s on 4 vCPUs (AMD EPYC).", "Together these used 17 vCPU-minutes."]}}